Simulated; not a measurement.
{"formula": "Ba2Ir3PdSn4", "space_group": "P-4m2", "property": "optical response and colour of a metal", "method": {"name": "r²SCAN", "program": "dft", "known_error": "In our tests on 21 metals, its reflectance near 633 nm missed the measured one by 4 percentage points in the median, but by 19 to 28 in copper, TiN and AuAl₂, and in an earlier test by 38 in VN."}, "notes": ["The spectrum is that of independent particles, without local fields or spin–orbit coupling. The free electrons' damping isn't calculated, but taken as 0.1 eV. The transitions between bands are smeared by 0.1 eV, and their lifetimes, which would smooth peaks and dips, are left out.", "A reflectance is a flat surface's at normal incidence, and the colour is that of its mirror reflection in daylight. They and ε are means over polarisations. The film is free-standing and has that mean ε, and the sunlight is AM1.5G. The sphere is far smaller than the wavelength, and a value for a range is a mean over photon energy.", "The lowest plasmon is taken as the first energy at which ε₁ rises through zero with an ε₂ under 2, or under 5 if that zero is sharp. The strongest peak of energy loss can lie far higher. Over 8 eV ε₁ often grazes zero, so the plasmon can be many eV wide, and another zero could have counted. Its energy hasn't been tested against measurement."], "structure": {"cell": {"a": 4.724, "c": 10.596}, "sites": [["Ba", "2g", 0, 0.5, 0.2448], ["Ir", "1a", 0, 0, 0], ["Ir", "2g", 0, 0.5, 0.6258], ["Pd", "1b", 0.5, 0.5, 0], ["Sn", "1c", 0.5, 0.5, 0.5], ["Sn", "1d", 0, 0, 0.5], ["Sn", "2g", 0, 0.5, 0.8784]], "relaxed_in": "r²SCAN", "starting_structure": "a calculated one from the Alexandria database"}, "values": {"unscreened_plasma_energy_of_free_electrons_eV": 3.42, "least_unscreened_plasma_energy_over_polarisations_eV": 1.71, "polarisation_of_plasmon_and_onset": "across c", "lowest_plasmon_eV": 11.82, "interband_onset_eV": null, "reflectance_percent": {"450 nm": 42, "550 nm": 52, "633 nm": 55, "650 nm": 56}, "permittivity_at_633_nm": {"ε1": -4.5, "ε2": 13}, "interband_ε2": {"0.5 eV": 67, "0.75 eV": 47, "1 eV": 37, "1.25 eV": 26, "1.5 eV": 18, "2 eV": 13, "3 eV": 8.1, "5 eV": 6.7}, "plasmonic_quality_−ε1/ε2_at_633_nm": 0.33, "colour_CIELAB": {"L*": 77, "a*": -1, "b*": 10, "C*": 10}, "sunlight_absorbed_by_an_opaque_piece_percent": 41, "daylight_through_a_10_nm_film_percent": 36, "width_of_hyperbolic_range_eV": 0.0, "absorption_of_a_small_sphere_in_water_um2_per_um3": {"400 to 700 nm": 26, "700 to 1350 nm": 6.5}, "mean_interband_ε2_from_800_to_2500_nm": 37}, "ground_state": {"method": "r²SCAN", "program": "dft", "energy_above_hull_meV_per_atom": 20, "magnetic_order": "none"}, "notes_on_the_results": {"notes": ["The free electrons' plasma energy is 3.42 eV (4.0 across c and 1.7 along c). The plasmon is given for light polarised across c, where the crystal conducts best. That polarisation's ε₁ first rises through zero at 3.63 eV, but with an ε₂ of 6.1 that is too damped to count as a plasmon. The lowest zero that is sharp, or has little loss, is the plasmon at 11.82 eV.", "Up to 8 eV, the mean ε₂ of the transitions between bands has a local peak of 7.0 at 5.6 eV. For light polarised across c, the ε₂ of the transitions between bands is already over 1 at 0.3 eV, the lowest energy that is looked at, so no onset is given. A clear window, in which it stays under 1 just above the plasmon, is looked for only where the plasmon lies under 5 eV.", "At 633 nm, depending on the polarisation, it reflects 53% across c and 59% along c, a contrast of 6 points.", "Between 0.5 and 5 eV, a small sphere of it in water absorbs with its most prominent peak at 3.44 eV, where its cross-section for each volume is 48 μm² per μm³ and ε is 0.26 + 4.5i for the polarisation that absorbs most. The sphere's plasmon needs ε₁ near −3.5 and a small ε₂.", "From 6.81 eV to 7.49 eV, ε₁ is negative for one polarisation and positive for another, and that is the widest of several such stretches. But to count as hyperbolic it has to be larger in size than ε₂ in both, and no such range is 0.05 eV wide. Within that stretch it comes nearest at 7.00 eV, where ε is −0.71 + 5.8i across c and 0.49 + 5.2i along c."]}, "run_times": {"this_property": ["r²SCAN single point with independent-particle optics (10 atoms, 256 k-points, 128-point k-mesh for the optics, 173 bands, k·p interpolation between the k-points): 2.6 min on 4 vCPUs (AMD EPYC)."]}}